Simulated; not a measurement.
{"formula": "AuZrF6", "space_group": "P-1", "property": "band gap and magnetic moments under pressure", "method": {"name": "r²SCAN+rVV10, from cells of slightly less and more volume with the shape and atoms relaxed, at 0 K", "program": "dft", "known_error": "In our tests of r²SCAN on nine mostly stiff crystals without moments, the gap's dE/d ln V was on average 1.0 eV from the measured one and its dE/dP 7 meV per GPa, though a soft crystal's error per GPa can be many times that, and those tests say nothing of a magnet's slopes."}, "notes": ["Its molecules, chains or layers are only weakly bound to one another, so the modulus, and any slope per GPa, is rough.", "The slopes leave out spin–orbit coupling, which can change them.", "The remaining notes are on the crystal's structure and ground state.", "Without a U, the gap in r²SCAN+rVV10 of a compound with moments on an open d shell can be several times too narrow.", "With spin–orbit coupling a gap in r²SCAN+rVV10 is usually too narrow, so it needn't be nearer the real one than the gap without.", "r²SCAN+rVV10 can choose the wrong magnetic order, or give one to a crystal that really has none."], "caution": "Some of these results are doubtful; see the notes after them.", "values": {"gap_slope_with_pressure_meV_per_GPa": 1.4, "gap_slope_with_log_volume_eV": -0.04, "least_direct_gap_slope_with_log_volume_eV": 0.04, "log_moment_slope_with_log_volume": 0.02, "hydrostatic_bulk_modulus_GPa": 29.4}, "structure": {"cell": {"a": 4.904, "b": 5.193, "c": 5.762, "alpha": 86.44, "beta": 69.09, "gamma": 60.68}, "sites": [["Au", "1a", 0, 0, 0], ["Zr", "1g", 0, 0.5, 0.5], ["F", "2i", 0.1185, 0.1524, 0.2634], ["F", "2i", 0.2139, 0.2046, 0.7209], ["F", "2i", 0.4286, 0.4757, 0.2849]], "relaxed_in": "r²SCAN+rVV10", "starting_structure": "a calculated one from the Alexandria database"}, "ground_state": {"method": "r²SCAN+rVV10", "program": "dft", "energy_above_hull_meV_per_atom": 143, "band_gap_eV": 1.59, "band_gap_with_spin_orbit_eV": 1.45, "magnetic_order": "antiferromagnetic"}, "notes_on_the_results": {"notes": ["With 2% less and more volume (steps of 0.02 in ln V), and the shape and atoms relaxed, in the same magnetic order, the pressure changes by +0.67 and −0.51 GPa, which is a bulk modulus of 29.4 GPa. Each 1% of volume changes a by 0.64%, b by 0.28% and c by 0.07%, and the angles too.", "The r²SCAN+rVV10 gap changes by +1 meV when squeezed and by −1 meV when stretched, so dE/d ln V is −0.04 eV and dE/dP is 1.4 meV per GPa.", "The least direct gap changes by −1 meV when squeezed and by +1 meV when stretched, so its dE/d ln V is 0.04 eV and its dE/dP is −1.3 meV per GPa.", "The integral of the spin density's size, which is 0.14 μB per atom, changes by −0.06% when squeezed and by +0.04% when stretched, so d ln m/d ln V is 0.02.", "A slope of under 1 eV in the volume is within the method's error, so even its sign is unsure.", "The remaining notes are on the crystal's structure and ground state.", "Learned potentials relaxed some other structures of this formula and put them higher, and DFT didn't calculate them, so one may still be lower."]}, "run_times": {"this_property": ["r²SCAN+rVV10 relaxation in a fixed cell, 11 runs (16 atoms, 192 k-points, spin-polarised): from 33 s (1 step) to 2.5 min (5 steps) on 16 vCPUs (Intel Xeon), summing to 14 min.", "r²SCAN+rVV10 single point with band energies, 3 runs (16 atoms, 192 k-points, bands at 97 k-points, spin-polarised): 27 to 47 s each on 16 vCPUs (Intel Xeon), summing to 2.0 min.", "Together these used 4.4 vCPU-hours."]}}